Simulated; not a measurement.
{"formula": "Os2B3", "space_group": "P6_3/mmc", "property": "orbital make-up of the electronic states", "method": {"name": "r²SCAN, with Löwdin's projections of the states", "program": "our DFT code", "known_error": "In our tests on 61 crystals, our DFT code and VASP agreed within 0.05 eV on a centre and 1 point on a share nine times in ten, but another choice of orbitals often changes a share by 10 to 60% of itself, and typically moves a centre by 0.1 eV, or by 0.3 for an early metal's d and 0.7 for a metal's p."}, "notes": ["Our DFT code projects the states on free atoms' orbitals, made orthogonal by Löwdin's method, and our own script averages over energy, so counts and shares are approximate.", "A shell's centre is the mean energy of the middle 80% of its filled states, over all its element's atoms, and its marks are the means around their 10% and 90% points. Its count includes its share of the bonds, so a formally empty shell has one too.", "Energies are from the Fermi level, and states are counted down to −12 eV, or −17 for B 2p. A shell may have gaps between its marks, so its centre is a mean and needn't be a level. Weight in a distant band can pull a mark far out, and the centre too.", "Densities of states are of both spins, and are converged to about 5%, except beside narrow peaks and in dips. Those at the Fermi level are averaged over about 0.1 eV, so beside a steep edge they take in its tail.", "The rest of the states lies in shells that aren't named, such as most elements' outer s, or in no orbital, as between the atoms. Most metals' empty p shells aren't projected on, so their neighbours' counts and shares take in part of that weight.", "These states are calculated without spin–orbit coupling, which would split Os 5d."], "values": {"filled_shells": {"Os 5d": {"electrons_per_atom": 6.7, "centre_eV": -4.87, "lower_mark_eV": -8.6, "upper_mark_eV": -1.7}, "B 2p": {"electrons_per_atom": 2.4, "centre_eV": -6.11, "lower_mark_eV": -10.9, "upper_mark_eV": -2.8}}, "states_at_the_fermi_level_per_eV_per_atom": 0.16, "mean_states_per_eV_per_atom_in_ranges_from_the_fermi_level": {"−1.5 to 0 eV": 0.17, "−0.3 to 0 eV": 0.16, "0 to 0.3 eV": 0.17, "0 to 1.5 eV": 0.38}, "shares_at_the_fermi_level_percent": {"Os 5d": 77, "B 2p": 18, "the rest": 5}, "states_at_the_fermi_level_per_eV_per_atom_of_its_element": {"Os 5d": 0.31, "B 2p": 0.049}}, "structure": {"cell": {"a": 2.928, "c": 12.87}, "sites": [["Os", "4f", "1/3", "2/3", 0.6399], ["B", "2c", "1/3", "2/3", 0.25], ["B", "4f", "1/3", "2/3", 0.031]], "relaxed_in": "r²SCAN", "starting_structure": "a calculated one from the Materials Project"}, "ground_state": {"method": "r²SCAN", "program": "our DFT code", "energy_above_hull_meV_per_atom": 0, "magnetic_order": "none"}, "notes_on_the_results": {"notes": ["Within 1.5 eV of the Fermi level the density of states, per eV and atom and averaged over about 0.1 eV, is highest (0.88) at the upper end of that range. Within 1.5 eV of the Fermi level it is lowest (0.15) at −0.85 eV."]}, "run_times": {"this_property": ["Our DFT code, r²SCAN single point with density of states (10 atoms, 588 k-points, 3,380-point k-mesh for the density of states): 7 s on 16 vCPUs (AMD EPYC)."]}}